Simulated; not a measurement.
{"formula": "Ag3TaS4", "space_group": "Pmn2_1", "property": "phonon spectrum", "method": {"name": "harmonic phonons by finite displacements in r²SCAN", "program": "The DFT code for the forces and phonopy 4.13 for the interpolation, with our own scripts for the force constants and sums", "known_error": "In our tests of r²SCAN on insulators without moments, the highest optical frequency at Γ, without any longitudinal shift, was typically 1.3% from the measured one (91 crystals) and the entropy at 298 K 1.2% (62), with nine in ten within about 6 and 4%, but one soft polar mode was 30% too low."}, "notes": ["The force constants are from frozen waves at 8 distinct wavevectors, on a superlattice that is at least 13 Å across.", "The LO–TO splitting is from Born charges and ε∞ found by perturbation theory with r²SCAN.", "The optical frequencies at Γ are without the shift of the longitudinal modes.", "The sums over the modes are given whether or not the crystal survives to each temperature, and leave out anharmonicity and thermal expansion.", "An instability between the calculated wavevectors could be missed, as could a weak one to a uniform strain.", "The Debye temperature is that of a Debye spectrum with the same mean frequency, and can lie far from the usual one, which rests on the sound waves.", "The dispersion's lines are in the reciprocal axes of the conventional cell, and run from Γ up to the wave that doubles the primitive cell. A point with * is interpolated, which is least sure for the lowest branches, and can make a real mode imaginary. At ζ = 0 the longitudinal modes have their shift for that direction.", "Wavevectors q are in the reciprocal axes of the conventional cell.", "The values leave out spin–orbit coupling.", "The remaining notes are on the crystal's structure and ground state.", "r²SCAN puts Cu's and Ag's filled d levels too high, so such a compound's gap is typically 0.6 to 1.1 eV too narrow, and can close."], "values": {"has_imaginary_modes": false, "highest_frequency_cm-1": 431, "optical_frequencies_at_gamma_cm-1": [18, 20, 25, 30, 38, 44, 46, 49, 49, 51, 58, 62, 63, 65, 82, 89, 92, 94, 100, 106, 110, 178, 180, 190, 192, 193, 198, 211, 213, 219, 228, 231, 231, 233, 237, 245, 246, 381, 390, 394, 394, 402, 411, 422, 428], "highest_longitudinal_frequency_at_gamma_cm-1": 431, "frequencies_at_zone_boundary_cm-1": {"q = (0, 1/2, 0)": [16, 17, 27, 28, 29, 29, 34, 38, 39, 39, 45, 48, 56, 58, 67, 67, 71, 76, 90, 93, 98, 99, 106, 109, 178, 183, 188, 188, 189, 202, 206, 215, 219, 226, 231, 233, 239, 240, 240, 243, 382, 393, 395, 398, 404, 424, 424, 426], "q = (0, 0, 1/2)": [17, 17, 24, 24, 27, 27, 32, 32, 38, 38, 50, 50, 57, 57, 59, 59, 84, 84, 97, 97, 99, 99, 102, 102, 183, 183, 185, 185, 198, 198, 217, 217, 220, 220, 231, 231, 237, 237, 238, 238, 389, 389, 397, 397, 416, 416, 426, 426], "q = (0, 1/2, 1/2)": [21, 21, 27, 27, 27, 27, 31, 31, 33, 33, 55, 55, 56, 56, 60, 60, 90, 90, 97, 97, 99, 99, 100, 100, 184, 184, 186, 186, 194, 194, 217, 217, 220, 220, 229, 229, 235, 235, 240, 240, 390, 390, 401, 401, 414, 414, 425, 425], "q = (1/2, 1/2, 0)": [22, 22, 26, 26, 32, 32, 38, 38, 46, 46, 47, 47, 57, 57, 66, 66, 79, 79, 91, 91, 98, 98, 107, 107, 181, 181, 191, 191, 196, 196, 215, 215, 220, 220, 228, 228, 236, 236, 243, 243, 389, 389, 397, 397, 416, 416, 423, 423], "q = (1/2, 0, 0)": [22, 22, 26, 26, 27, 27, 41, 41, 44, 44, 50, 50, 56, 56, 64, 64, 71, 71, 92, 92, 99, 99, 106, 106, 181, 181, 192, 192, 202, 202, 209, 209, 220, 220, 232, 232, 233, 233, 245, 245, 387, 387, 400, 400, 413, 413, 425, 425], "q = (1/2, 0, 1/2)": [23, 23, 29, 29, 30, 30, 33, 33, 39, 39, 51, 51, 58, 58, 61, 61, 87, 87, 95, 95, 98, 98, 102, 102, 180, 180, 195, 195, 203, 203, 212, 212, 216, 216, 231, 231, 233, 233, 239, 239, 390, 390, 397, 397, 415, 415, 425, 425], "q = (1/2, 1/2, 1/2)": [23, 23, 28, 28, 32, 32, 32, 32, 39, 39, 55, 55, 58, 58, 59, 59, 92, 92, 96, 96, 99, 99, 100, 100, 184, 184, 192, 192, 197, 197, 216, 216, 219, 219, 228, 228, 233, 233, 236, 236, 399, 399, 401, 401, 407, 407, 423, 423]}, "dispersion_cm-1": {"(ζ, 0, 0)": {"ζ = 0": [0, 0, 0, 18, 20, 25, 30, 38, 44, 46, 49, 50, 51, 58, 62, 65, 65, 82, 89, 92, 99, 100, 107, 110, 178, 180, 190, 192, 194, 200, 211, 213, 219, 228, 231, 231, 233, 237, 245, 246, 390, 394, 394, 402, 411, 412, 422, 428], "ζ = 1/4*": [13, 14, 22, 24, 28, 29, 31, 40, 43, 44, 49, 50, 52, 58, 63, 64, 67, 80, 88, 95, 96, 101, 106, 109, 179, 182, 186, 195, 197, 203, 209, 211, 219, 224, 231, 231, 233, 235, 245, 246, 389, 390, 395, 404, 410, 412, 422, 427], "ζ = 1/2": [22, 22, 26, 26, 27, 27, 41, 41, 44, 44, 50, 50, 56, 56, 64, 64, 71, 71, 92, 92, 99, 99, 106, 106, 181, 181, 192, 192, 202, 202, 209, 209, 220, 220, 232, 232, 233, 233, 245, 245, 387, 387, 400, 400, 413, 413, 425, 425]}, "(0, ζ, 0)": {"ζ = 0": [0, 0, 0, 18, 20, 25, 30, 38, 44, 46, 49, 49, 51, 59, 62, 63, 65, 83, 92, 94, 95, 100, 107, 110, 178, 180, 191, 192, 193, 198, 213, 214, 219, 228, 231, 231, 233, 237, 245, 246, 381, 390, 394, 394, 411, 420, 426, 428], "ζ = 1/4*": [12, 15, 16, 24, 27, 32, 34, 39, 43, 43, 43, 47, 53, 59, 59, 66, 67, 82, 91, 93, 97, 100, 106, 109, 179, 181, 187, 189, 192, 202, 209, 213, 223, 226, 231, 233, 234, 238, 244, 245, 382, 392, 395, 395, 408, 421, 426, 427], "ζ = 1/2": [16, 17, 27, 28, 29, 29, 34, 38, 39, 39, 45, 48, 56, 58, 67, 67, 71, 76, 90, 93, 98, 99, 106, 109, 178, 183, 188, 188, 189, 202, 206, 215, 219, 226, 231, 233, 239, 240, 240, 243, 382, 393, 395, 398, 404, 424, 424, 426]}, "(0, 0, ζ)": {"ζ = 0": [0, 0, 0, 18, 20, 25, 30, 38, 44, 46, 49, 49, 53, 58, 62, 63, 65, 82, 89, 92, 95, 102, 108, 110, 178, 180, 190, 192, 193, 198, 211, 213, 220, 228, 231, 232, 233, 237, 245, 246, 381, 390, 394, 402, 411, 422, 423, 431], "ζ = 1/4*": [14, 15, 18, 21, 26, 28, 33, 41, 41, 44, 47, 51, 56, 56, 60, 60, 61, 85, 94, 95, 95, 103, 106, 106, 180, 180, 188, 190, 195, 199, 212, 215, 220, 225, 230, 233, 233, 238, 242, 242, 384, 392, 393, 400, 413, 421, 423, 430], "ζ = 1/2": [17, 17, 24, 24, 27, 27, 32, 32, 38, 38, 50, 50, 57, 57, 59, 59, 84, 84, 97, 97, 99, 99, 102, 102, 183, 183, 185, 185, 198, 198, 217, 217, 220, 220, 231, 231, 237, 237, 238, 238, 389, 389, 397, 397, 416, 416, 426, 426]}}, "density_of_states": {"bin_width_cm-1": 25, "percent_of_modes": [6, 16, 12, 10, 5, 0, 0, 11, 9, 13, 0, 0, 0, 0, 0, 7, 8, 2]}, "mean_frequency_cm-1": 168, "mean_frequency_by_element_cm-1": {"Ag": 66, "Ta": 140, "S": 251}, "debye_temperature_of_the_mean_frequency_K": 322, "widest_gap_cm-1": 135, "branch_groups": [{"branches": 24, "range_cm-1": [0, 110], "kinetic_energy_percent": {"Ag": 69, "Ta": 20, "S": 11}}, {"branches": 16, "range_cm-1": [178, 246], "kinetic_energy_percent": {"S": 91}}, {"branches": 8, "range_cm-1": [381, 431], "kinetic_energy_percent": {"S": 85, "Ta": 14}}], "zero_point_energy_meV_per_atom": 31.2, "vibrational_free_energy_meV_per_atom": {"50 K": 29, "100 K": 22, "200 K": -5, "298 K": -42, "600 K": -198, "1000 K": -464}, "vibrational_entropy_J_per_K_mol_atoms": {"50 K": 9.6, "100 K": 18.7, "200 K": 31.7, "298 K": 40.6, "600 K": 57.3, "1000 K": 69.9}, "isochoric_heat_capacity_J_per_K_mol_atoms": {"50 K": 10.4, "100 K": 16.1, "200 K": 21.2, "298 K": 23.0, "600 K": 24.4, "1000 K": 24.8}, "isochoric_specific_heat_at_298_K_J_per_g_K": 0.291, "mean_on_site_force_constant_N_per_m": {"Ag": 43, "Ta": 393, "S": 143}, "rms_displacement_along_one_axis_at_298_K_Å": {"Ag": 0.221, "Ta": 0.123, "S": 0.165}, "rms_displacement_along_one_axis_at_0_K_Å": {"Ag": 0.06, "Ta": 0.036, "S": 0.058}, "rms_displacement_by_axis_at_298_K_Å": {"Ag": {"a": 0.24, "b": 0.226, "c": 0.194}, "Ta": {"a": 0.125, "b": 0.121, "c": 0.121}, "S": {"a": 0.169, "b": 0.167, "c": 0.157}}}, "structure": {"cell": {"a": 7.914, "b": 6.961, "c": 6.814}, "sites": [["Ag", "2a", 0, 0.1523, 0], ["Ag", "4b", 0.2487, 0.3227, 0.4922], ["Ta", "2a", 0, 0.823, 0.5134], ["S", "2a", 0, 0.1313, 0.6295], ["S", "2a", 0, 0.8251, 0.1794], ["S", "4b", 0.2378, 0.6675, 0.6234]], "relaxed_in": "r²SCAN", "starting_structure": "a calculated one from the Open Quantum Materials Database"}, "ground_state": {"method": "r²SCAN", "program": "dft", "energy_above_hull_meV_per_atom": 5, "magnetic_order": "none"}, "notes_on_the_results": {"notes": ["The zone's boundary is listed only where a wave doubles the cell. The softest mode there has 83% of its kinetic energy on Ag and 17% on S. Ag moves furthest.", "The remaining notes are on the crystal's structure and ground state.", "The crystal lies 5 meV per atom above another structure of this formula, one built by analogy with a form of Cu₃TaS₄, in space group P-43m."]}, "run_times": {"this_property": ["r²SCAN single point (16 atoms, 64 k-points): 25 s on 4 vCPUs (AMD EPYC).", "r²SCAN single point, 118 runs: from 8 s (16 atoms, 64 k-points) to 85 s (32 atoms, 32 k-points) on 16 vCPUs, summing to 82 min.", "r²SCAN DFPT permittivity and Born charges with their ground state (16 atoms, 48 k-points, further k-points of its own for the field's response): 70 s on 16 vCPUs (Intel Xeon).", "phonopy, phonon spectrum and thermal properties from given force constants (16 atoms): 3 s on 4 vCPUs (AMD EPYC).", "phonopy, phonon density of states from given force constants (16 atoms): 2 s on 4 vCPUs (AMD EPYC).", "phonopy, phonon dispersion from given force constants (16 atoms): 2 s on 4 vCPUs (AMD EPYC).", "Together these used 22 vCPU-hours."]}}